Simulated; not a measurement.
{"formula": "Ti2AuIn", "space_group": "Pmmn", "property": "orbital make-up of the electronic states", "method": {"name": "r²SCAN, with Löwdin's projections of the states", "program": "our DFT code", "known_error": "In our tests on 61 crystals, our DFT code and VASP agreed within 0.05 eV on a centre and 1 point on a share nine times in ten, but another choice of orbitals often changes a share by 10 to 60% of itself, and typically moves a centre by 0.1 eV, or by 0.3 for an early metal's d and 0.7 for a metal's p."}, "notes": ["Our DFT code projects the states on free atoms' orbitals, made orthogonal by Löwdin's method, and our own script averages over energy, so counts and shares are approximate.", "A shell's centre is the mean energy of the middle 80% of its filled states, over all its element's atoms, and its marks are the means around their 10% and 90% points. Its count includes its share of the bonds, so a formally empty shell has one too.", "Energies are from the Fermi level, and states are counted down to −12 eV, or −17 for Ti 3d, In 5s and In 5p. A shell may have gaps between its marks, so its centre is a mean and needn't be a level. Weight in a distant band can pull a mark far out, and the centre too.", "Densities of states are of both spins, and are converged to about 5%, except beside narrow peaks and in dips. Those at the Fermi level are averaged over about 0.1 eV, so beside a steep edge they take in its tail.", "The rest of the states lies in shells that aren't named, such as most elements' outer s, or in no orbital, as between the atoms. Most metals' empty p shells aren't projected on, so their neighbours' counts and shares take in part of that weight.", "These states are calculated without spin–orbit coupling, which would split Au 5d and In 5p.", "The remaining notes are on the crystal's structure and ground state.", "r²SCAN can give a metal moments that are too large, or that the real one lacks, and can choose the wrong order."], "values": {"filled_shells": {"Ti 3d": {"electrons_per_atom": 2.9, "centre_eV": -1.63, "lower_mark_eV": -4.8, "upper_mark_eV": -0.4}, "Au 5d": {"electrons_per_atom": 9.5, "centre_eV": -5.3, "lower_mark_eV": -5.9, "upper_mark_eV": -4.0}, "In 5s": {"electrons_per_atom": 1.3, "centre_eV": -6.37, "lower_mark_eV": -8.5, "upper_mark_eV": -2.6}, "In 5p": {"electrons_per_atom": 2.8, "centre_eV": -2.98, "lower_mark_eV": -6.3, "upper_mark_eV": -0.8}}, "states_at_the_fermi_level_per_eV_per_atom": 0.45, "mean_states_per_eV_per_atom_in_ranges_from_the_fermi_level": {"−1.5 to 0 eV": 0.77, "−0.3 to 0 eV": 0.5, "0 to 0.3 eV": 0.45, "0 to 1.5 eV": 0.98}, "shares_at_the_fermi_level_percent": {"Ti 3d": 74, "In 5p": 11, "Au 5d": 5, "In 5s": 1, "the rest": 9}, "states_at_the_fermi_level_per_eV_per_atom_of_its_element": {"Ti 3d": 0.66, "Au 5d": 0.097, "In 5s": 0.013, "In 5p": 0.2}}, "structure": {"origin_choice": 2, "cell": {"a": 4.688, "b": 5.975, "c": 5.143}, "sites": [["Ti", "4e", 0.25, 0.5013, 0.1553], ["Au", "2a", 0.25, 0.25, 0.6683], ["In", "2b", 0.25, 0.75, 0.6555]], "relaxed_in": "r²SCAN", "starting_structure": "a calculated one from the Open Quantum Materials Database"}, "ground_state": {"method": "r²SCAN", "program": "our DFT code", "energy_above_hull_meV_per_atom": 0, "magnetic_order": "antiferromagnetic"}, "notes_on_the_results": {"notes": ["Within 1.5 eV of the Fermi level the density of states, per eV and atom and averaged over about 0.1 eV, is highest (1.79) at +1.40 eV. Within 1.5 eV of the Fermi level it is lowest (0.44) at +0.10 eV."]}, "run_times": {"this_property": ["Our DFT code, r²SCAN single point with density of states (16 atoms, 192 k-points, 1,078-point k-mesh for the density of states, spin-polarised): 2.1 min on 16 vCPUs (Intel Xeon)."]}}